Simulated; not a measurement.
{"formula": "Al2TeS2", "space_group": "I4_1md", "property": "Seebeck coefficient against doping and temperature", "of": {"carriers": "electrons"}, "method": {"name": "Boltzmann equation at a constant relaxation time, on HSE06's bands with spin–orbit coupling, as our own script fitted them to its levels and r²SCAN's", "program": "The DFT code and BoltzTraP2 26.3.1", "known_error": "In our only tests with gaps over 1 eV in r²SCAN, on three oxides and TiCoSb, whose gaps reach 2.2 eV, it fell short of all 14 measured coefficients, typically by a third."}, "notes": ["BoltzTraP2 interpolated the bands from 176 k-points that symmetry leaves distinct, and misses further points near the edges by about 1 meV.", "Each mass is that of one parabolic band with as many electrons and the same conductivity or Seebeck coefficient.", "The values without an axis are for grains of all orientations side by side.", "While one sign of carrier conducts, the coefficient depends on how the relaxation time changes with energy, and not on its length. The second set of values has scattering in proportion to the density of states, which in doped crystals missed measurements by more, nearly always falling short, and sometimes had the wrong sign.", "The highest power factor is sought among the dopings of 10¹⁷ to 10²¹ per cm³ that give the coefficient the carriers' own sign, and leave the Fermi level within 0.5 eV of the gap.", "Doping only moves the Fermi level in the static crystal's bands, which is crude at 10²¹ per cm³. Phonon drag and polarons are left out, and whether the crystal can be so doped or so heated isn't calculated.", "The remaining notes are on the crystal's structure and ground state.", "The gap in r²SCAN+rVV10 is typically 20 to 30% too narrow, by our tests."], "values": {"net_doping_per_cm3": [1e+18, 1e+19, 1e+20, 1e+21], "seebeck_coefficient_microvolt_per_K": {"300 K": [-431, -249, -156, -63], "600 K": [-624, -429, -256, -108], "900 K": [-706, -508, -316, -142]}, "seebeck_coefficient_with_scattering_by_density_of_states_microvolt_per_K": {"300 K": [-343, -152, -19, 3], "600 K": [-464, -269, -100, -16], "900 K": [-558, -361, -174, -43]}, "seebeck_coefficient_by_axis_microvolt_per_K": {"a": {"300 K": [-434, -252, -160, -65], "600 K": [-628, -434, -260, -109], "900 K": [-708, -511, -318, -142]}, "c": {"300 K": [-424, -243, -147, -57], "600 K": [-612, -417, -246, -104], "900 K": [-698, -500, -309, -140]}}, "conductivity_over_relaxation_time_1e18_per_ohm_m_s": {"300 K": [0.054, 0.54, 5.1, 39], "600 K": [0.045, 0.45, 4.3, 32], "900 K": [0.034, 0.34, 3.3, 26]}, "conductivity_over_relaxation_time_by_axis_1e18_per_ohm_m_s": {"a": {"300 K": [0.056, 0.56, 5.4, 44], "600 K": [0.048, 0.48, 4.6, 35], "900 K": [0.037, 0.37, 3.6, 29]}, "c": {"300 K": [0.051, 0.5, 4.5, 31], "600 K": [0.039, 0.39, 3.6, 25], "900 K": [0.028, 0.28, 2.7, 20]}}, "fermi_level_above_the_conduction_band_bottom_eV": {"300 K": [-0.06, 0.01, 0.11, 0.25], "600 K": [-0.2, -0.08, 0.05, 0.22], "900 K": [-0.4, -0.22, -0.03, 0.18]}, "conductivity_mass_in_electron_masses": {"300 K": [0.52, 0.52, 0.55, 0.71], "600 K": [0.62, 0.63, 0.66, 0.88], "900 K": [0.83, 0.83, 0.86, 1.1]}, "seebeck_mass_in_electron_masses": {"300 K": [0.61, 0.67, 1.4, 2.1], "600 K": [1.4, 1.4, 1.7, 2.0], "900 K": [1.7, 1.7, 1.8, 1.9]}, "highest_power_factor_over_relaxation_time_1e10_W_per_m_K2_s": {"300 K": 20, "600 K": 42, "900 K": 54}, "doping_at_that_power_factor_per_cm3": {"300 K": 4e+20, "600 K": 5e+20, "900 K": 6e+20}, "seebeck_coefficient_at_that_power_factor_microvolt_per_K": {"300 K": -102, "600 K": -151, "900 K": -175}, "gap_of_these_bands_eV": 3.44}, "structure": {"cell": {"a": 7.061, "c": 10.098}, "sites": [["Al", "8b", 0, 0.2178, 0], ["Te", "4a", 0, 0, 0.5903], ["S", "8b", 0, 0.2592, 0.2234]], "relaxed_in": "r²SCAN+rVV10", "starting_structure": "a calculated one, made by putting other elements into a structure from the Materials Project or the Crystallography Open Database and relaxing it with the learned potential PET-OMat"}, "ground_state": {"method": "r²SCAN+rVV10", "program": "dft", "energy_above_hull_meV_per_atom": 0, "magnetic_order": "none"}, "notes_on_the_results": {"notes": ["The bands are r²SCAN's, corrected by a fit to HSE06's own levels at 44 k-points. Near the edges the fit misses a point that is left out of it by about 7 meV, on average.", "The bands have a gap of 3.44 eV, against a gap of 3.05 eV in r²SCAN with spin–orbit coupling.", "Within 0.3 eV of their bottom, the conduction bands have minima at Γ (one valley), at the zone-boundary point k = (0.5, 0, 0.5) (4 valleys, 0.11 eV higher) and at a point near k = (0.32, 0.32, 0) (4 valleys, 0.14 eV higher). Here k is in the reciprocal axes of the conventional cell. Valleys with a barrier of under 15 meV between them count as one."]}, "run_times": {"this_property": ["r²SCAN single point, 2 runs (10 atoms): 10 s (75 k-points) and 13 s (144 k-points) on 4 vCPUs (AMD EPYC).", "r²SCAN single point with band energies, 3 runs (10 atoms, 75 k-points): from 13 s (bands at 17 k-points) to 17 s (bands at 36 k-points) on 4 vCPUs (AMD EPYC), summing to 47 s.", "r²SCAN+SOC single point with band energies, 5 runs (10 atoms, 75 k-points): from 9 s (bands at 6 k-points) to 40 s (bands at 99 k-points) on 16 vCPUs, summing to 98 s.", "Gaussian-process model of a hybrid's correction to the bands, 3 runs: 2 to 3 s each on 4 vCPUs (AMD EPYC), summing to 7 s.", "HSE06+SOC single point with band energies, 2 runs (10 atoms, 3×3×3 k-mesh, light settings): 82 s (bands at 17 k-points) and 2.0 min (bands at 21 k-points) on 16 vCPUs (AMD EPYC).", "BoltzTraP2, band interpolation and Boltzmann transport (10 atoms, 16 bands, 176 irreducible k-points): 7 s on 4 vCPUs (AMD EPYC).", "BoltzTraP2, band interpolation and search for valleys (10 atoms, 16 bands, 176 irreducible k-points): 3 s on 4 vCPUs (AMD EPYC).", "Together these used 86 vCPU-minutes."]}}